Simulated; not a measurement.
{"formula": "V3Mn", "space_group": "Cmcm", "property": "magnetic ground state among collinear orders", "method": {"name": "r²SCAN", "program": "dft", "known_error": "On metals of V to Ni other than oxides and halides in our tests, it told rightly whether a magnet has a net moment or is an antiferromagnet in 82 of 96, made strong magnets' net moments 14% too large on average, and gave moments to 13 of 22 that have no magnetic order. Its competing phases and elements may have used any of our builds. Put on one zero, their energies agreed within 0.13 meV per atom in nine of ten, but about one magnetic run in fifty ended in another state."}, "notes": ["The moments are spins alone, and a site's is that within a sphere whose radius is about 0.4 of its atom's shortest bond.", "A label such as V1 counts that element's sites, in the structure's order.", "Plain r²SCAN's moments in the antiferromagnetic metals that we tested were about right where the measured ones are large, but 1 to 2 μB too high where those are about 2 μB or less. Plain r²SCAN also gives moments, small or large, to many metals that have no magnetic order."], "caution": "Some of these results are doubtful; see the notes after them.", "values": {"magnetic_order": "antiferromagnetic", "kind_of_order_is_decided_in_this_method": true, "net_moment_μB_per_formula_unit": 0.0, "site_moments_μB": {"V1": [0.55, -0.55], "V2": [0.8, -0.8], "Mn": [2.25, -2.25]}, "list_of_orders": [{"order": "the ground state's order (spins opposed in all of the Mn–V2 pairs at 2.52 Å and all of the V2–V2 pairs at 2.57 Å)", "energy_meV_per_magnetic_atom": -34}, {"order": "spins opposed in all of the Mn–V2 pairs at 2.52 Å and none of the V2–V2 pairs at 2.57 Å (1.7 μB on Mn)", "energy_meV_per_magnetic_atom": 0}]}, "structure": {"cell": {"a": 8.303, "b": 8.407, "c": 2.954}, "sites": [["V", "4c", 0, 0.1252, 0.25], ["V", "8g", 0.2465, 0.3749, 0.25], ["Mn", "4c", 0, 0.6265, 0.25]], "relaxed_in": "r²SCAN", "starting_structure": "a calculated one from the Alexandria database"}, "ground_state": {"method": "r²SCAN", "program": "dft", "energy_above_hull_meV_per_atom": 50}, "notes_on_the_results": {"notes": ["By their coarse meshes of k-points, the list's energies can be several meV off.", "Another structure of this formula, one from Alexandria in space group Immm, lies 33 meV per atom below the crystal.", "Spins are opposed in all of the Mn–V2 pairs at 2.52 Å and in all of the Mn–V1 pairs at 2.56 Å. The spins form alternating (001) layers, 1.5 Å apart.", "This is the lowest state found from 75 collinear starts. The list's distances and energies, per V or Mn atom, are from rougher runs with fewer k-points, on one structure close to the final one. With the two compared states relaxed and with the full k-points, this state lies 17.0 meV per V or Mn atom below the state without moments."]}}